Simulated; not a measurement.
{"subject": "Diffusion of one O adatom on Rh(111)", "series": ["Adatoms on Rh(111), in which the adatom changes", "O adatoms on metals' close-packed faces, in which the substrate's metal changes"], "substrate": "The cell has Rh₆₄ and one adatom, in 10.69 × 10.69 Å at 60°, and is 22.1 Å high. It was cut from the fcc crystal (a = 3.780 Å in PBEsol), with close-packed rows along x, and its lowest 32 atoms are held. The clean slab was relaxed in each semilocal method, also from one random shake, which found nothing lower by over 0.02 eV. No other reconstruction was tried, whatever the real face does.", "method": {"PBEsol": "Plane-wave PAW in the DFT code, with a cutoff of 510 eV (the middle of a smooth one), 3 × 3 k-points centred on Γ, Gaussian smearing of 0.15 eV extrapolated to zero, and a dipole correction. Sites and saddles were run without spin, unless a test of each found a lower magnetic state. Each site and saddle is converged to 0.03 eV/Å on DFT's own forces, and each saddle's DFT curvature along its path is negative or nearly zero, unless a doubt says otherwise. Forces had an SCF tolerance of 1e-6 eV an atom, which is looser than the default. Each energy had the default, and the program's search for lower electronic states. In a magnetic slab that search keeps the order of the slab's moments.", "r²SCAN+rVV10": "Converged in the same way at its own lattice constant (+0.2%), with a cutoff of 570 eV. Its points began at PBEsol's, and it had no search of its own for other sites or paths.", "RPBE": "Converged in the same way at its own lattice constant (+1.9%), with a cutoff of 510 eV. Its points began at PBEsol's, and it had no search of its own for other sites or paths.", "search": "The learned potential PET-MAD-S v1.6.0, corrected to this case's 11 PBEsol points, proposed the structures. From 6 unlike places it found 2 sites and traced 2 paths between sites. Exchange with the surface's atoms isn't covered. Every energy here is DFT's, but which sites a saddle joins, and the stability of each point in other directions, rest on that corrected potential.", "left_out": "The energies have no zero-point or thermal part, and no spin–orbit coupling. The cell is neutral, and the surface has no defects but those named."}, "known_errors": ["Against 87 measured barriers on flat faces, mostly of metals, r²SCAN+rVV10's median error is 26% (0.08 eV), more often too high than too low, which misses our mark of 20%. Between cases that share an adatom or a substrate and differ by over 0.1 eV, it has the right order in 169 of 186 pairs, with a mean error of 47% of the mean difference. The measurements have errors too, and those of different laboratories sometimes differ severalfold. On the 67 that all three have, the median errors are 25% in r²SCAN+rVV10, 26% in PBEsol and 19% in RPBE.", "Against 26 measured adsorption energies of metal atoms, nearly all on metals, r²SCAN+rVV10's median error is 26% (0.53 eV; always guessing the measured median gives 15%), and it binds too strongly in 21. That misses our mark of 10%.", "A harder search from other starts, begun on another potential, was made for 24 random cases of this sort. It changed none of 31 barriers by over 0.03 eV, and 2 more had a value in only one of the searches. Rearranged structures are only met by chance, and it met one over 0.1 eV below the usual search's lowest in 1 of those cases. In one its lowest site was 1.6 eV (20%) higher.", "In 15 random cases on flat metals, two more layers with a finer k-mesh and more vacuum changed barriers by a mean of 0.01 eV (2% of their mean size) and at most 0.03 eV, and adsorption energies by a mean of 0.04 eV (1% or less of their mean size) and at most 0.14 eV. In 1 case the larger cell gave no barrier. In one more the two cells' lowest sites were unlike structures, 2.8 eV apart.", "In 11 random cases on flat metals, a wider cell changed barriers by a mean of 0.01 eV (3% of their mean size) and at most 0.07 eV, and adsorption energies by a mean of 0.04 eV (1% of their mean size) and at most 0.11 eV. In one more the two cells' lowest sites were unlike structures, 1.1 eV apart."], "meanings": "An adsorption energy is from the clean slab and the free atom, and is negative where the atom binds. A barrier for hopping is the highest saddle on the lowest route that was found from the adatom's lowest site to a copy of it, less that site's energy. A structure counts as rearranged, and not as a site, if an atom of the slab has left its place, or if the adatom lies over 2 Å below where it would touch the slab from above (by covalent radii).", "doubts": ["Some of these results are doubtful; see the notes after them."], "energies_eV": {"barrier for hopping, in the easiest direction": {"PBEsol": 0.524, "r²SCAN+rVV10": 0.539, "RPBE": 0.437}, "adsorption energy": {"PBEsol": -5.62, "r²SCAN+rVV10": -5.048, "RPBE": -4.634}}, "agreement_between_methods": ["The barrier for hopping spans 0.102 eV among these 3 methods, or 20% of their mean size.", "The adsorption energy spans 0.986 eV among these 3 methods, or 19% of their mean size.", "They agree on the sign of each energy that more than one of them gives."], "rates_per_second": {"about": "At 25, 100, 250 and 400 °C, for crossing one copy of that saddle from the site that its barrier counts from, by transition-state theory with no tunnelling or recrossing. Every method takes PBEsol's prefactors, which treat the adatom alone, on a held slab, as a quantum harmonic oscillator. The prefactors haven't been checked against measurements, and an error of 0.1 eV in a barrier changes a rate 49-fold at 25 °C and 5.6-fold at 400 °C.", "hopping, in the easiest direction": {"prefactor": "9.1e12, 8.9e12, 8.8e12, 8.7e12 (from vibrations of 10.7, 10.7 and 15.0 THz at the site, and 12.3 and 16.0 THz across the saddle)", "PBEsol": "1.3e4, 7.5e5, 7.9e7, 1.0e9", "r²SCAN+rVV10": "7.0e3, 4.7e5, 5.6e7, 8.0e8", "RPBE": "3.7e5, 1.1e7, 5.4e8, 4.7e9", "fastest_over_slowest": "53, 24, 9.6, 5.8"}}, "routes_in_PBEsol": {"barrier for hopping, in the easiest direction": "Routes of this height span the whole plane. On the corrected potential one of them has 2 moves, of 1.5 and 1.5 Å, and advances by (-1.3, -2.3) Å."}, "sites_and_saddles_in_PBEsol": {"lowest site": {"place": "an fcc hollow (above no atom of the second layer)", "nearest_neighbours_A": "3 Rh at 1.98", "height_over_the_clean_slab's_outermost_atom_A": 1.3, "most_displaced_atom_of_the_slab": "Rh, by 0.08 Å", "adatom's_Bader_charge_e": -0.73, "adatom's_Hirshfeld_moment_muB": 0.0, "change_in_the_work_function_eV": 0.12, "atoms_around_the_adatom_A": "O 0.00 0.00 0.00; Rh -1.35 -0.78 -1.22; Rh 0.00 1.56 -1.22; Rh 1.35 -0.78 -1.22; Rh -2.72 1.57 -1.30; Rh 2.72 1.57 -1.30; Rh 0.00 -3.14 -1.30; Rh 0.00 -1.54 -3.46; Rh -1.34 0.77 -3.46; Rh 1.34 0.77 -3.46"}, "saddle of the hop": {"energy_over_the_lowest_site_eV": 0.524, "place": "a bridge", "nearest_neighbours_A": "2 Rh at 1.91", "height_over_the_clean_slab's_outermost_atom_A": 1.42, "most_displaced_atom_of_the_slab": "Rh, by 0.09 Å", "adatom's_Bader_charge_e": -0.71, "adatom's_Hirshfeld_moment_muB": 0.0, "change_in_the_work_function_eV": 0.15, "adatom's_rough_share_of_the_motion_along_the_path": 0.93, "atoms_around_the_adatom_A": "O 0.00 0.00 0.00; Rh -0.71 1.16 -1.33; Rh 0.65 -1.20 -1.33; Rh 2.01 1.16 -1.41; Rh -2.06 -1.19 -1.41; Rh 0.66 0.38 -3.59; Rh 0.65 3.48 -1.43; Rh 3.34 -1.17 -1.43; Rh -0.69 -3.51 -1.42; Rh -3.39 1.16 -1.42; Rh -0.67 -1.93 -3.56; Rh -2.01 0.38 -3.56"}, "other site 1": {"energy_over_the_lowest_site_eV": 0.096, "place": "an hcp hollow (above an atom of the second layer)", "nearest_neighbours_A": "3 Rh at 1.97", "height_over_the_clean_slab's_outermost_atom_A": 1.26, "most_displaced_atom_of_the_slab": "Rh, by 0.08 Å", "adatom's_Bader_charge_e": -0.73, "adatom's_Hirshfeld_moment_muB": 0.0, "change_in_the_work_function_eV": 0.09, "atoms_around_the_adatom_A": "O 0.00 0.00 0.00; Rh -1.36 0.79 -1.19; Rh 1.36 0.79 -1.19; Rh 0.00 -1.58 -1.19; Rh 0.00 3.14 -1.27; Rh 2.72 -1.57 -1.27; Rh -2.72 -1.57 -1.27; Rh 0.00 0.00 -3.44"}}, "clean_surface": {"work_function_eV": {"PBEsol": 5.29, "r²SCAN+rVV10": 5.21, "RPBE": 4.95}, "top_layer's_d_band_centre_from_the_Fermi_level_eV": {"PBEsol": {"Rh": -1.87}}, "largest_Hirshfeld_moment_of_an_atom_muB": {"PBEsol": 0.0, "r²SCAN+rVV10": 0.5, "RPBE": 0.0}}, "free_atom": {"moment_muB": {"PBEsol": 2.0, "r²SCAN+rVV10": 2.0, "RPBE": 2.0}}, "notes_on_the_results": {"doubts": ["The clean slab is magnetic in r²SCAN+rVV10 (up to 0.50 μB on an atom), but not in PBEsol and RPBE. That magnetism may be an error of the functional, which its values then carry."]}, "run_times": ["r²SCAN+rVV10 relaxation of a bulk metal in the DFT code (1 atoms): 9 s on 8 vCPUs (AMD EPYC).", "r²SCAN+rVV10 relaxation of a clean slab (64 atoms): 1,197 s on 16 vCPUs (AMD EPYC).", "PBEsol relaxation of a bulk metal in the DFT code (1 atoms): 8 s on 8 vCPUs (AMD EPYC).", "PBEsol relaxation of a clean slab, 2 runs (64 atoms): 31 to 162 s each on 16 vCPUs (AMD EPYC).", "search for sites and paths on the learned potential PET-MAD-S v1.6.0 (65 atoms): 113 s on 8 vCPUs (AMD EPYC).", "PBEsol single points that steer the search in the DFT code (65 atoms): 226 s on 16 vCPUs (Intel Xeon).", "search for sites and paths on the learned potential PET-MAD-S v1.6.0, corrected to the DFT points so far, 2 runs (65 atoms): 168 to 194 s each on 8 vCPUs (AMD EPYC).", "PBEsol points that settle a minimum, and its search for lower states, in the DFT code, 2 runs (65 atoms): 258 to 338 s each on 16 vCPUs (AMD EPYC, Intel Xeon).", "PBEsol points that settle a saddle, and its search for lower states, in the DFT code (65 atoms): 406 s on 16 vCPUs (Intel Xeon).", "PBEsol single point of a clean slab, with the search for lower states, in the DFT code (64 atoms): 205 s on 16 vCPUs (AMD EPYC).", "PBEsol states of a free atom in the DFT code (1 atoms): 16 s on 8 vCPUs (AMD EPYC).", "PBEsol single points for the adatom's vibrations in the DFT code, 2 runs (65 atoms): 258 to 578 s each on 16 vCPUs (AMD EPYC 9755, Intel Xeon).", "r²SCAN+rVV10 single point of a clean slab, with the search for lower states, in the DFT code (64 atoms): 729 s on 16 vCPUs (Intel Xeon).", "r²SCAN+rVV10 states of a free atom in the DFT code (1 atoms): 51 s on 8 vCPUs (AMD EPYC).", "r²SCAN+rVV10 points that settle a minimum, and its search for lower states, in the DFT code, 2 runs (65 atoms): 741 to 1,353 s each on 16 vCPUs (Intel Xeon).", "r²SCAN+rVV10 points that settle a saddle, and its search for lower states, in the DFT code (65 atoms): 831 s on 16 vCPUs (Intel Xeon).", "RPBE relaxation of a bulk metal in the DFT code (1 atoms): 8 s on 8 vCPUs (AMD EPYC).", "RPBE relaxation of a clean slab, 2 runs (64 atoms): 42 to 255 s each on 16 vCPUs (AMD EPYC).", "RPBE single point of a clean slab, with the search for lower states, in the DFT code (64 atoms): 245 s on 16 vCPUs (AMD EPYC).", "RPBE states of a free atom in the DFT code (1 atoms): 16 s on 8 vCPUs (AMD EPYC).", "RPBE points that settle a minimum, and its search for lower states, in the DFT code, 2 runs (65 atoms): 340 to 342 s each on 16 vCPUs (AMD EPYC).", "RPBE points that settle a saddle, and its search for lower states, in the DFT code (65 atoms): 1,025 s on 16 vCPUs (Intel Xeon)."]}